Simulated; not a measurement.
{"formula": "Ba2Au4Zn3Al", "space_group": "P-4m2", "property": "orbital make-up of the electronic states", "method": {"name": "r²SCAN, with Löwdin's projections of the states", "program": "our DFT code", "known_error": "In our tests on 61 crystals, our DFT code and VASP agreed within 0.05 eV on a centre and 1 point on a share nine times in ten, but another choice of orbitals often changes a share by 10 to 60% of itself, and typically moves a centre by 0.1 eV, or by 0.3 for an early metal's d and 0.7 for a metal's p."}, "notes": ["Our DFT code projects the states on free atoms' orbitals, made orthogonal by Löwdin's method, and our own script averages over energy, so counts and shares are approximate.", "A shell's centre is the mean energy of the middle 80% of its filled states, over all its element's atoms, and its marks are the means around their 10% and 90% points. Its count includes its share of the bonds, so a formally empty shell has one too.", "In our tests against measurement (in arXiv:1505.05245 and arXiv:2007.11150), r²SCAN put the d states of Zn and Cd 1.6 to 3.2 eV too high.", "Energies are from the Fermi level, and states are counted down to −12 eV, or −17 for Ba 5p, Zn 3d and Al 3p. A shell may have gaps between its marks, so its centre is a mean and needn't be a level. Weight in a distant band can pull a mark far out, and the centre too.", "Densities of states are of both spins, and are converged to about 5%, except beside narrow peaks and in dips. Those at the Fermi level are averaged over about 0.1 eV, so beside a steep edge they take in its tail.", "The empty d shell of Ba is projected on for the shares, and not for the counts.", "The d shell of Ba is wide enough to take in part of the neighbours' states, so its weight at the Fermi level can be too high.", "These states are calculated without spin–orbit coupling, which would split Au 5d and Ba 5p."], "caution": "Some of these results are doubtful; see the notes after them.", "structure": {"cell": {"a": 4.709, "c": 10.231}, "sites": [["Ba", "2g", 0, 0.5, 0.2419], ["Au", "1a", 0, 0, 0], ["Au", "1b", 0.5, 0.5, 0], ["Au", "2g", 0, 0.5, 0.6181], ["Zn", "1c", 0.5, 0.5, 0.5], ["Zn", "2g", 0, 0.5, 0.8783], ["Al", "1d", 0, 0, 0.5]], "relaxed_in": "r²SCAN", "starting_structure": "a calculated one from the Alexandria database"}, "values": {"filled_shells": {"Ba 5p": {"electrons_per_atom": 6.0, "centre_eV": -13.7, "lower_mark_eV": -13.8, "upper_mark_eV": -13.2}, "Au 5d": {"electrons_per_atom": 9.8, "centre_eV": -4.81, "lower_mark_eV": -6.1, "upper_mark_eV": -3.9}, "Zn 3d": {"electrons_per_atom": 10.0, "centre_eV": -7.51, "lower_mark_eV": -7.7, "upper_mark_eV": -6.8}, "Al 3p": {"electrons_per_atom": 2.8, "centre_eV": -2.68, "lower_mark_eV": -6.9, "upper_mark_eV": -0.3}}, "states_at_the_fermi_level_per_eV_per_atom": 0.44, "mean_states_per_eV_per_atom_in_ranges_from_the_fermi_level": {"−1.5 to 0 eV": 0.34, "−0.3 to 0 eV": 0.43, "0 to 0.3 eV": 0.42, "0 to 1.5 eV": 0.48}, "shares_at_the_fermi_level_percent": {"Ba 5d": 28, "Al 3p": 20, "Au 5d": 5, "the rest": 46}, "states_at_the_fermi_level_per_eV_per_atom_of_its_element": {"Ba 5d": 0.62, "Au 5d": 0.054, "Zn 3d": 0.005, "Al 3p": 0.91}}, "ground_state": {"method": "r²SCAN", "program": "our DFT code", "energy_above_hull_meV_per_atom": 28, "magnetic_order": "none"}, "notes_on_the_results": {"notes": ["Within 1.5 eV of the Fermi level the density of states, per eV and atom and averaged over about 0.1 eV, is highest (0.59) at +0.70 eV. Within 1.5 eV of the Fermi level it is lowest (0.23) at −1.45 eV.", "The rest of the states lies in shells that aren't named, such as most elements' outer s, or in no orbital, as between the atoms. At the Fermi level it is so large that the named shells are a poor description. Most metals' empty p shells aren't projected on, so their neighbours' counts and shares take in part of that weight."]}, "run_times": {"this_property": ["Our DFT code, r²SCAN single point with density of states, 2 runs (10 atoms, 256 k-points, 1,372-point k-mesh for the density of states): 37 to 38 s each on 16 vCPUs (AMD EPYC).", "Of these, the runs added for the analysis of the shells (methods run: r²SCAN) used 9.9 vCPU-minutes.", "Of these, the runs added for the analysis of the Fermi level (methods run: r²SCAN) used 10 vCPU-minutes.", "A calculation may also rest on runs that weren't added for it."]}}